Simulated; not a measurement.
{"formula": "Sr2Sc2Sn2O", "space_group": "I4/mmm", "property": "optical response and colour of a metal", "method": {"name": "r²SCAN", "program": "dft", "known_error": "In our tests on 21 metals, its reflectance near 633 nm missed the measured one by 4 percentage points in the median, but by 19 to 28 in copper, TiN and AuAl₂, and in an earlier test by 38 in VN."}, "notes": ["The spectrum is that of independent particles, without local fields or spin–orbit coupling. The free electrons' damping isn't calculated, but taken as 0.1 eV. The transitions between bands are smeared by 0.1 eV, and their lifetimes, which would smooth peaks and dips, are left out.", "A reflectance is a flat surface's at normal incidence, and the colour is that of its mirror reflection in daylight. They and ε are means over polarisations. The film is free-standing and has that mean ε, and the sunlight is AM1.5G. The sphere is far smaller than the wavelength, and a value for a range is a mean over photon energy. The dip is the lowest clear local minimum from 390 to 750 nm, and its place is only rough."], "caution": "Some of these results are doubtful; see the notes after them.", "structure": {"cell": {"a": 4.55, "c": 17.081}, "sites": [["Sr", "4e", 0, 0, 0.1682], ["Sc", "4c", 0, 0.5, 0], ["Sn", "4e", 0, 0, 0.3793], ["O", "2a", 0, 0, 0]], "relaxed_in": "r²SCAN", "starting_structure": "a calculated one from the Alexandria database"}, "values": {"unscreened_plasma_energy_of_free_electrons_eV": null, "polarisation_of_plasmon_and_onset": "none, as they are those of the mean ε", "lowest_plasmon_eV": null, "interband_onset_eV": null, "reflectance_percent": {"450 nm": 40, "550 nm": 41, "633 nm": 39, "650 nm": 38}, "permittivity_at_633_nm": {"ε1": 8.0, "ε2": 12}, "dip_in_reflectance": {"wavelength_nm": 430, "reflectance_percent": 38}, "interband_ε2": {"0.5 eV": 17, "0.75 eV": 17, "1 eV": 13, "1.25 eV": 12, "1.5 eV": 14, "2 eV": 12, "3 eV": 10, "5 eV": 5.2}, "colour_CIELAB": {"L*": 70, "a*": -3, "b*": 1, "C*": 4}, "sunlight_absorbed_by_an_opaque_piece_percent": 58, "daylight_through_a_10_nm_film_percent": 33, "width_of_hyperbolic_range_eV": 0.0, "absorption_of_a_small_sphere_in_water_um2_per_um3": {"400 to 700 nm": 15, "700 to 1350 nm": 5.6}, "mean_interband_ε2_from_800_to_2500_nm": 14}, "ground_state": {"method": "r²SCAN", "program": "dft", "energy_above_hull_meV_per_atom": 0, "magnetic_order": "none"}, "notes_on_the_results": {"notes": ["In this method it is a semimetal, whose few free carriers depend on how the Fermi level is smeared. Their plasma energy comes out about 0.8 eV (1.0 across c and 0.2 along c), which is too rough to count as a value, and the plasmon gets none either.", "Up to 8 eV, the mean ε₂ of the transitions between bands has local peaks of 19 at 0.6 eV, 14 at 2.4 eV, 13 at 3.3 eV and 6.1 at 5.9 eV. It is already over 1 at 0.3 eV, the lowest energy that is looked at, so no onset is given.", "At 633 nm, depending on the polarisation, it reflects 37% across c and 41% along c, a contrast of 4 points.", "Between 0.5 and 5 eV, a small sphere of it in water absorbs with its most prominent peak at 4.16 eV, where its cross-section for each volume is 62 μm² per μm³ and ε is −0.58 + 4.3i for the polarisation that absorbs most. The sphere's plasmon needs ε₁ near −3.5 and a small ε₂.", "From 4.27 eV to 5.59 eV, ε₁ is negative for one polarisation and positive for another, and that is the widest of several such stretches. But to count as hyperbolic it has to be larger in size than ε₂ in both, and no such range is 0.05 eV wide. Within that stretch it comes nearest at 5.08 eV, where ε is 2.8 + 5.1i across c and −2.3 + 5.5i along c.", "The remaining notes are on the crystal's structure and ground state.", "The ground state's bands, in r²SCAN, touch or overlap only slightly, and that functional can close a real gap."]}, "run_times": {"this_property": ["r²SCAN single point with independent-particle optics (7 atoms, 400 k-points, 70 empty bands): 13 min on 4 vCPUs (AMD EPYC)."]}}